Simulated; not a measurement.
{"formula": "Ca2YRuO6", "space_group": "P2_1/c", "property": "effective masses", "method": {"name": "r²SCAN without spin–orbit coupling or phonons, as the bare bands' conductivity masses, averaged over each edge's carriers at 300 K", "program": "The DFT code and BoltzTraP2 26.3.1", "known_error": "We have no test on magnets or on bands as narrow as its holes', whose masses depend strongly on the functional, and whose real carriers often hop as small polarons."}, "notes": ["A carrier's mass is the harmonic mean over directions.", "The distance to the next band is the least at one k-point, among the states within 0.1 eV of the edge.", "The masses are averaged over magnetic domains.", "The moments are held in their order, which a real crystal may have lost at 300 K. Another order, even of nearly the same energy, can halve or double a heavy mass.", "The remaining notes are on the crystal's structure and ground state.", "r²SCAN can choose the wrong magnetic order, or give one to a crystal that really has none."], "caution": "Some of these results are doubtful; see the notes after them.", "structure": {"cell": {"a": 5.54, "b": 5.765, "c": 9.664, "beta": 124.46}, "sites": [["Ca", "4e", 0.2653, 0.0569, 0.7486], ["Y", "2a", 0, 0, 0], ["Ru", "2d", 0.5, 0, 0.5], ["O", "4e", 0.159, 0.0442, 0.2686], ["O", "4e", 0.269, 0.6851, 0.0539], ["O", "4e", 0.3838, 0.2178, 0.0624]], "relaxed_in": "r²SCAN", "starting_structure": "a calculated one from the Alexandria database"}, "values": {"electron_mass_mₑ": 1.2, "electron_masses_by_direction_mₑ": {"at 9° from the normal to the ab plane": 0.82, "along b": 1.4, "at 9° from a": 1.6}, "electron_density_of_states_mass_mₑ": 2.2, "effective_density_of_conduction_states_at_300_K_per_cm3": 8.5e+19, "distance_to_the_next_conduction_band_of_its_spin_eV": 0.24, "hole_mass_mₑ": 4.1, "hole_masses_by_direction_mₑ": {"at 14° from the normal to the ab plane": 2.8, "along b": 4.7, "at 14° from a": 6.5}, "hole_density_of_states_mass_mₑ": 4.0, "effective_density_of_valence_states_at_300_K_per_cm3": 2e+20, "distance_to_the_next_valence_band_of_its_spin_eV": 0.09}, "ground_state": {"method": "r²SCAN", "program": "dft", "energy_above_hull_meV_per_atom": 8, "magnetic_order": "antiferromagnetic"}, "notes_on_the_results": {"notes": ["The gap of these bands, 1.17 eV, is well under HSE06's, 2.46, so their edges may be other states than the real ones, or have other shapes.", "The magnetic cell is twice as large as the crystal's primitive cell. That folds the bands, so the next band can be the same one, brought from another wavevector.", "The remaining notes are on the crystal's structure and ground state.", "Without a U, the gap in r²SCAN of a compound with moments on an open d shell can be several times too narrow.", "The ground state leaves out spin–orbit coupling, which is strong on Ru, and can change or remove the moments, and with them the order and any gap."]}, "run_times": {"this_property": ["r²SCAN single point with band energies, 7 runs (40 atoms, 96 k-points, spin-polarised): from 93 s (bands at 56 k-points) to 3.5 min (bands at 160 k-points) on 16 vCPUs (AMD EPYC), summing to 20 min.", "BoltzTraP2, band interpolation and Boltzmann transport (40 atoms, 24 bands, 575 irreducible k-points): 9 s on 4 vCPUs (Intel Xeon).", "Together these used 5.5 vCPU-hours."]}}